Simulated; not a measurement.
{"formula": "Al4GeO8", "space_group": "C2/m", "property": "point defect", "of": {"defect": "Al vacancy", "site": ["Al", "4i", 0.4622, 0, 0.2856]}, "method": {"name": "r²SCAN supercell at one k-point, searched from several starting structures in PBEsol, corrected for its size, and set against HSE06's band edges", "program": "VASP 6.6.1, with our DFT code for the band edges and the permittivity, and pydefect 0.10.1 for the correction"}, "notes": ["At a charge of −1 or above, the vacancy's holes can bond the anions around it in many ways. So further starting structures brought those anions together, or moved one towards the empty site. The most promising new structures, if any, were also relaxed in r²SCAN, and count where it finds them clearly lower. A still lower one isn't ruled out.", "Only the nearest neighbours are listed, so longer bonds may be left out.", "The remaining notes are on the crystal's structure and ground state.", "The gap in r²SCAN is typically 20 to 30% too narrow, by our tests."], "caution": "Some of these results are doubtful; see the notes after them.", "values": {"stable_charges": null, "transition_levels": null, "formation_energy_with_fermi_level_at_valence_band_top_eV": null, "formation_energy_with_fermi_level_in_mid_gap_eV": null}, "structure": {"cell": {"a": 11.731, "b": 2.911, "c": 9.144, "beta": 124.61}, "sites": [["Al", "4i", 0.2396, 0, 0.6357], ["Al", "4i", 0.4622, 0, 0.2856], ["Ge", "2a", 0, 0, 0], ["O", "4i", 0.1072, 0, 0.69], ["O", "4i", 0.1651, 0, 0.2205], ["O", "4i", 0.3557, 0, 0.5403], ["O", "4i", 0.4386, 0, 0.0773]], "relaxed_in": "r²SCAN", "starting_structure": "a calculated one, made by putting other elements into a structure from the Materials Project or the Crystallography Open Database and relaxing it with the learned potential PET-OMat"}, "ground_state": {"method": "r²SCAN", "program": "our DFT code", "energy_above_hull_meV_per_atom": 16, "magnetic_order": "none"}, "notes_on_the_results": {"notes": ["Charges from +3 to −3 were calculated, in a supercell of 104 atoms whose images lie 10.8 Å apart. There, at one mean-value k-point, away from Γ, VASP relaxed 53 defect structures with PBEsol, and then, with r²SCAN, the best at each charge that the defect held. A relaxation stops, often at its first step in the second functional, once it is predicted to gain under 4 meV more in the first or 8 meV in the second, and that gain is counted. One that runs out of steps may have up to 50 meV left. The size correction (after Kumagai and Oba) uses a static permittivity of 7.5 to 9.0 by axis. Of two sites it is on the one that is lowest at a charge of −3, by 1.22 eV in PBEsol. Its other charges were started only there, and on another site its levels may differ.", "The band edges are HSE06's, by our DFT code, 5.9 eV apart. Aligned by the mean electrostatic potential, HSE06's valence-band top lies 0.92 eV below r²SCAN's, and its conduction-band bottom 0.23 eV above r²SCAN's, whose gap is 4.79 eV with the supercell's settings. Unless it is said below, a deep level stays put while those edges move, so its depth changes by that edge's shift.", "The defect's levels aren't settled, since at a charge of +1, −1 and −2 a run didn't finish or didn't settle.", "The study goes on without counting those runs of the defect, so none of the numbers below is settled. That leaves no calculated state at a charge of +1 and −1, though one there may be stable. It may lie far lower, so any formation energy below may be far too high, and any charge beyond those that were calculated is a guess. As the Fermi level rises through the gap, the defect's charge goes from +2 to −2, then −3. (+2/−2) isn't settled: at a charge of +1, a state that holds its electron may be missing. The charge of +2 may not be stable at all, since the state at a charge of −1 may lie lower. (−2/−3) lies 3.32 eV above the valence-band top and 2.63 eV below the conduction-band bottom: its hole traps itself on a single O (one with 2 Ge neighbours). That comes from the closed shell's own orbital, counted from the band edge, which avoids the self-interaction that spreads such a carrier. This level moves with that edge, so HSE06's shift is no part of its depth.", "At a charge of −3, one Al atom nearby moves 1.7 Å, to lie between two empty sites, and then has 6 O at 1.91 to 1.94 Å. At a charge of +2, with one unpaired electron and 73% of the atoms' spin on two O, one O atom nearby moves 1.8 Å, into the empty site, and then has 2 O at 1.46 Å. At a charge of −2 the defect has the trapped hole. 84% of its orbital is on one O. The O's 2 bonds to Ge, of 1.82 Å, lengthen by 0.12 Å.", "Formation energy, not settled: 2.64 eV with the Fermi level in mid-gap (4.06 eV at the valence-band top and −5.93 eV at the conduction-band bottom), under the conditions of growth that favour the defect most, with a chemical potential, counted from the element at 0 K, of −6.62 eV for Al, in equilibrium with O₂ gas at 1000 K and 1 bar and solid Al₂O₃ from the Materials Project. Under the conditions that favour it least, it costs 2.52 eV more. Where the energy is below zero, the defect would form until it had moved the Fermi level. These energies put the crystal 16 meV per atom above its competing phases of other formulas, which is within the functional's error, so it is taken as level with them, which narrows the chemical potentials' range or fixes them.", "At a charge of −2 the defect can capture an electron from the conduction-band bottom, which frees 2.63 eV. Its luminescence isn't settled, since its levels aren't, so these numbers are only for information. The atoms then move, by 1.6 amu^½ Å in mass-weighted distance, and give 1.36 eV to phonons, so the emission peaks at 1.27 eV. Of that relaxation, 0.46 eV is the correction for the cell's size, mostly for the ions' polarisation beyond it. The motion and its forces are only those within the cell. By the forces that set off that motion, the phonons' mean energy is 76 meV, and so the Huang–Rhys factor is 18. That makes the band 0.76 eV wide at half its height in the cold, and 0.80 eV at 300 K. The two states' parabolas cross 0.29 eV up, which is the classical barrier to capture without light. Any error in HSE06's gap passes into these energies.", "These further numbers aren't settled. A state at a charge of 0 isn't counted, since this method can't put a further, loosely held hole on the same footing as the trapped first one. If it is counted, then by r²SCAN's own states, at +3, +2, 0 and −3, without the trapped one, (+2/0) lies 1.09 eV above the valence-band top, and (0/−3) lies 1.89 eV above the valence-band top."], "on_the_method": {"known_error": "This sort of defect wasn't checked systematically, but donors' levels deeper than 0.1 eV were 0.4 eV from measured ones on average, and anion vacancies' 0.6 eV; formation energies were 0.5 eV off for Schottky and Frenkel pairs, nearly all in halides, and a like calculation of neutral oxygen vacancies was 0.8 eV off."}}, "run_times": {"this_property": ["Our DFT code, r²SCAN single point (13 atoms, 80 k-points): 5 s on 4 vCPUs (Intel Xeon).", "Our DFT code, HSE06 single point with band energies (13 atoms, 48 k-points, bands at 1 k-point): 23 s on 16 vCPUs (Intel Xeon).", "Our DFT code, r²SCAN single point with band energies (13 atoms, 144 k-points, bands at 4 k-points): 9 s on 4 vCPUs (Intel Xeon Platinum 8488C).", "Our DFT code, r²SCAN DFPT Γ-point phonons, permittivity and Born charges with their ground state (13 atoms, 80 k-points, further k-points of its own for the field's response): 13 s on 16 vCPUs (AMD EPYC).", "pydefect, finite-size charge corrections, 61 runs: 2 to 3 s each on 4 vCPUs, summing to 2.3 min.", "Its runs, timed or not, include those on the perfect crystal, and any on an element, but not those behind its hull of competing phases."]}}